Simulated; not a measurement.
{"formula": "IrSb3", "space_group": "Im-3", "property": "sound speeds, the Debye temperature, and rough estimates of the thermal conductivity", "method": {"name": "Christoffel's equation for sound, starting from the crystal as relaxed in AM05", "program": "VASP 6.6.1", "run_in": "AM05", "by_quantity": ["Debye temperature, longitudinal speed of sound, transverse speed of sound: AM05, from the elastic constants"], "in_general": "The elastic constants, from strained cells in the ground state's own method, give the speeds and the Debye temperature. Cahill's model gives the conductivity of a glass, and Slack's formula a rough one for the crystal, with no scattering calculated and the anharmonicity guessed from Poisson's ratio. In our test on 51 measured crystals, with r²SCAN's elastic constants, Slack's was typically off by a factor of 2.6, either way. The ground state's own program gives the stresses. Our own scripts fit the elastic constants to them, and apply the published formulas."}, "values": {"longitudinal_sound_speed_of_a_polycrystal_in_km/s": 4.57, "shear_sound_speed_of_a_polycrystal_in_km/s": 2.63, "Debye_mean_of_the_sound_speeds_in_km/s": 2.91, "highest_sound_speed_in_any_direction_in_km/s": 4.8, "lowest_sound_speed_in_any_direction_in_km/s": 2.45, "acoustic_impedance_of_a_polycrystal_in_MRayl": 42.6, "Debye_temperature_from_the_elastic_constants_in_K": 297, "least_lattice_thermal_conductivity_at_300_K_by_Cahill's_model_in_W/(m_K)": 0.6, "lattice_thermal_conductivity_at_300_K_by_Slack's_formula_in_W/(m_K)": 7.8}, "structure": {"cell": {"a": 9.268}, "sites": [["Ir", "8c", 0.25, 0.25, 0.25], ["Sb", "24g", 0, 0.1541, 0.3401]], "relaxed_in": "AM05", "starting_structure": "a measured one from the Crystallography Open Database"}, "notes_on_the_results": {"notes": ["Sound, from the elastic constants by VASP's AM05: in a polycrystal 4.57 km/s lengthwise and 2.63 in shear, from a bulk modulus of 109 GPa, a shear modulus of 64.3 GPa and a density of 9.30 g/cm³. Its acoustic impedance is 42.6 MRayl.", "The three waves' speeds in km/s are 4.80, 2.45 and 2.45 along a. Over all directions they range from 2.45 to 4.80.", "Debye temperature: 297 K, from a mean speed of 2.91 km/s, which is over the single crystal's directions and weights the slowest waves most.", "Cahill's model gives 0.60 W/(m K) at 300 K for the conductivity that its lattice would have as a glass, which is roughly the least that it could have.", "Slack's formula gives 7.8 W/(m K) at 300 K, for 16 atoms in the primitive cell and a Grüneisen parameter of 1.52, which is only guessed from Poisson's ratio, 0.25. No scattering of phonons was calculated."]}, "run_times": {"this_calculation": ["The learned potential PET-OMat, finite-difference Hessian to precondition DFT's relaxation, 2 runs (16 atoms): 10 s each on 4 vCPUs (AMD EPYC).", "VASP, AM05 relaxation in a fixed cell for the elastic constants, 2 runs (16 atoms, 7×7×7 k-mesh): 32 min (3 steps) and 43 min (6 steps) on 32 vCPUs (AMD EPYC).", "Together these used 40 vCPU-hours."]}}